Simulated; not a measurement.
{"formula": "AuIn2Te", "space_group": "R-3m", "property": "Mössbauer parameters", "of": {"nucleus": "197Au"}, "method": {"name": "r²SCAN+rVV10", "program": "dft", "known_error": "Those of linear gold(I) were 11 to 38% too small, and those of square-planar gold(III) up to 1.9 mm/s off, most of all where the measured one is near zero."}, "notes": ["Spin–orbit coupling is left out, which can move the gradients at and beside Au, In and Te. In our tests it moved some heavy elements' by next to nothing, and Bi's in Bi₂Se₃ by over half.", "The line was fitted to shifts from −1.47 to +2.45 mm/s, so one outside that range may be further off."], "values": {"sites": {"Au": {"isomer_shift_mm_per_s": null, "quadrupole_splitting_mm_per_s": 0.3, "Vzz_1e21_V_per_m2": 2.82, "asymmetry": 0.01, "Vzz_axis": "along c"}}}, "structure": {"cell": {"a": 4.16, "c": 20.606}, "sites": [["Au", "3a", 0, 0, 0], ["In", "6c", 0, 0, 0.2608], ["Te", "3b", 0, 0, 0.5]], "relaxed_in": "r²SCAN+rVV10", "starting_structure": "a calculated one from the Alexandria database"}, "ground_state": {"method": "r²SCAN+rVV10", "program": "dft", "energy_above_hull_meV_per_atom": 76, "magnetic_order": "none"}, "notes_on_the_results": {"notes": ["The parameters are for atoms at rest. Velocities are for the γ ray of 77.3 keV. The splitting has the sign of eQVzz, for the ground level's tabulated quadrupole moment Q of +547 mb (Stone, IAEA, INDC(NDS)-0833, 2021).", "At Au the isomer shift comes out as +5.29 mm/s.", "At Au, a coarser mesh of k-points changes the quadrupole splitting by 0.02 mm/s.", "By Löwdin's projections in the DFT code, Au's d orbitals hold 9.67 electrons, and dxy + dx²−y² − (dxz + dyz)/2 − dz² is −0.01, with z along the axis of Vzz. These counts move charge from anions to cations, so they compare only between sites with like neighbours, and to about 0.03 electron. A positive imbalance makes Vzz more positive, but uneven p orbitals, which aren't counted, often outweigh it.", "The isomer shift is against a source in Pt, from the density at the nucleus by a straight line that is fitted to the measured shifts of 12 sites. It misses those by nearly a fifth of their range, so the shift isn't given as a value.", "The remaining notes are on the crystal's structure and ground state.", "The crystal's relaxation began in space group C2/m with 4 atoms in the primitive cell, and ended within 0.03 Å of the higher symmetry of space group R-3m."]}, "run_times": {"this_property": ["r²SCAN+rVV10 single point with electric field gradients (4 atoms, 10,206 k-points): 36 s on 16 vCPUs (Intel Xeon).", "r²SCAN+rVV10 single point with electric field gradients on a coarser k-mesh as a check (4 atoms, 4,000 k-points): 1.9 min on 4 vCPUs (Intel Xeon).", "r²SCAN+rVV10 single point (4 atoms, 2,048 k-points): 19 s on 16 vCPUs (AMD EPYC).", "Together these used 22 vCPU-minutes."]}}